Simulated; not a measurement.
{"formula": "Ni2Si", "space_group": "Pnma", "property": "dilute substitutional solute", "of": {"solute": "Au"}, "method": {"name": "r²SCAN supercell, relaxed in a fixed cell and corrected for its strain", "program": "dft", "known_error": "In pure non-magnetic metals, plain r²SCAN missed 22 measured heats of solution by 0.13 eV on average and up to 0.5, 32 changes of volume by 0.6 Å³ and up to 3.8, with transition metals' the worst, and 18 bindings with a vacancy by 0.07 eV and up to 0.2, and all three heats at saturation were 0.3 to 0.7 eV too high; no compound was checked."}, "notes": ["One atom of Au took the place of one of Si or Ni in a supercell of 72 atoms that repeats every 9.3 Å, and the atoms were relaxed in the fixed cell. Each of three unlike sites was calculated.", "No site between the atoms was calculated. Each relaxation kept its starting symmetry, so a lower form with less would have been missed. Zero-point motion and the entropy of vibrations are left out.", "An element's sites are numbered in the order in which the structure lists them."], "caution": "Some of these results are doubtful; see the notes after them.", "structure": {"cell": {"a": 4.935, "b": 3.698, "c": 7.006}, "sites": [["Ni", "4c", 0.042, 0.25, 0.2058], ["Ni", "4c", 0.1707, 0.25, 0.56], ["Si", "4c", 0.2102, 0.25, 0.8857]], "relaxed_in": "r²SCAN", "starting_structure": "a measured one from the Crystallography Open Database"}, "values": {"replaces": "Si", "heat_of_solution_from_its_element_eV": 1.05, "chemical_potential_of_the_replaced_atom_for_that_heat_from_its_element_eV": -1.27, "heat_of_solution_at_saturation_eV": 1.05, "change_of_volume_Å3_per_solute_atom": 7.8}, "ground_state": {"method": "r²SCAN", "program": "dft", "energy_above_hull_meV_per_atom": 0, "magnetic_order": "none"}, "notes_on_the_results": {"notes": ["Its heat of solution on Si is 1.05 eV, counted from fcc Au (space group Fm-3m). That is for the growth of the host that favours the solute most, with a chemical potential, counted from the element at 0 K, of −1.27 eV for Si, in equilibrium with solid Ni₃Si from the Materials Project. It would be 1.14 eV on Ni1 and 1.34 eV on Ni2, in the growth that favours each. None of the compounds of Au that were calculated would form first in that growth, so the heat at saturation is the same. The higher that is, the less dissolves.", "Relaxing moves the nearest atoms: 10 Ni by 0.05 to 0.20 Å outwards. By the cell's stress and the host's bulk modulus, each atom of Au would swell the crystal by 7.8 Å³, or 73% of a mean atom's volume. For the fixed cell's strain, 0.04 eV has been taken off its energy there. For so large a misfit, larger cells changed the heats by up to 0.2 eV in our tests. No moment was put on the solute."]}, "run_times": {"this_property": ["Choice of a supercell: 2 s on 16 vCPUs (Intel Xeon).", "r²SCAN single point, 9 runs: from 42 s (12 atoms, 1,152 k-points) to 6.9 min (72 atoms, 192 k-points) on 16 vCPUs, summing to 30 min.", "r²SCAN relaxation in a fixed cell, 6 runs (72 atoms, 24 k-points): from 88 s (4 steps) to 2.1 min (5 steps) on 16 vCPUs (AMD EPYC), summing to 11 min.", "Together these used 11 vCPU-hours.", "Its runs, timed or not, include those on the perfect crystal, but not any shared ones behind its elements' energies and its competing phases."]}}